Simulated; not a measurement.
{"formula": "Na2BSO4F3", "space_group": "P-1", "property": "band gap", "method": {"name": "HSE06, without phonons or spin–orbit coupling, but for the values that name the coupling", "program": "dft"}, "notes": ["Coordinates of k are in the reciprocal axes of the conventional cell."], "structure": {"cell": {"a": 6.567, "b": 6.574, "c": 6.594, "alpha": 83.92, "beta": 66.82, "gamma": 83.27}, "sites": [["Na", "2i", 0.2386, 0.4155, 0.2644], ["Na", "2i", 0.2263, 0.8488, 0.8895], ["B", "2i", 0.3395, 0.8848, 0.3562], ["S", "2i", 0.269, 0.354, 0.775], ["O", "2i", 0.1487, 0.2022, 0.9467], ["O", "2i", 0.1437, 0.4504, 0.6462], ["O", "2i", 0.3501, 0.5031, 0.8702], ["O", "2i", 0.4745, 0.2391, 0.6042], ["F", "2i", 0.1778, 0.9196, 0.5633], ["F", "2i", 0.2593, 0.7812, 0.2316], ["F", "2i", 0.4103, 0.0737, 0.2405]], "relaxed_in": "r²SCAN", "starting_structure": "a calculated one from the Materials Project"}, "values": {"band_gap_eV": 8.03, "gap_type": "indirect", "valence_top_at": "zone-boundary point k = (0.5, 0.5, 0.5)", "conduction_bottom_at": "Γ", "least_direct_gap_eV": 8.07, "least_direct_gap_at": "Γ", "band_gap_with_spin_orbit_eV": 8.03}, "ground_state": {"method": "r²SCAN", "program": "dft", "energy_above_hull_meV_per_atom": 0, "band_gap_eV": 6.84, "magnetic_order": "none"}, "notes_on_the_results": {"notes": ["Spin–orbit coupling doesn't change the gap in r²SCAN on this structure, and so is taken not to change HSE06's."], "on_the_method": {"known_error": "In our tests on 19 crystals other than halides to which it gave over 6 eV, HSE06 missed the measured gap, mostly an edge of absorption, by 0.65 eV on average, and was usually too narrow."}}, "run_times": {"this_property": ["HSE06 single point with band energies (22 atoms, 3×3×3 k-mesh, bands at 7 k-points): 20 s on 16 vCPUs (AMD EPYC).", "r²SCAN+SOC single point with band energies (22 atoms, 48 k-points, with a search for the band edges over many further k-points): 21 s on 16 vCPUs (AMD EPYC).", "Together these used 11 vCPU-minutes.", "Of these, the runs added for a study of the band edges with spin–orbit coupling (methods run: r²SCAN+SOC) used 5.6 vCPU-minutes.", "A calculation may also rest on runs that weren't added for it."]}}